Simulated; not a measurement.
{"formula": "TiCoSb", "space_group": "F-43m", "property": "the elastic constants, and the bulk, shear and Young's moduli, in a hybrid", "method": {"name": "small strains in a hybrid, starting from the crystal as relaxed in r²SCANh", "program": "dft", "run_in": "r²SCANh", "as_run": ["The DFT code strained the relaxed crystal in r²SCANh. Its stresses are corrected for a coarse k-mesh by runs of r²SCAN."], "in_general": "The crystal is strained slightly along each independent direction, in the hybrid that relaxed it and its own magnetic order. Each cell's atoms are relaxed on a coarse k-mesh, and r²SCAN's change of stress on a fine one corrects for that, except in a magnetic or correlated insulator, or where a strain nearly closes r²SCAN's gap. The moduli are Hill's means at 0 K. The DFT code relaxes the crystal and each strained cell's atoms, and gives the stresses. Our own scripts combine them and fit the constants."}, "notes": ["The DFT code strained the relaxed crystal in r²SCANh. Its stresses are corrected for a coarse k-mesh by runs of r²SCAN."], "values": {"bulk_modulus_in_GPa": 162, "shear_modulus_in_GPa": 89, "Young's_modulus_in_GPa": 225}, "structure": {"cell": {"a": 5.828}, "sites": [["Ti", "4a", 0, 0, 0], ["Co", "4c", 0.25, 0.25, 0.25], ["Sb", "4b", 0.5, 0.5, 0.5]], "relaxed_in": "r²SCANh", "starting_structure": "a calculated one from the Materials Project"}, "notes_on_the_results": {"notes": ["Elastic constants in GPa (atoms relaxed under strains of about 1%): C₁₁ = 305, C₁₂ = 90.4, C₄₄ = 78.5.", "A polycrystal, by Hill's mean: bulk modulus 162 GPa, shear modulus 88.9 GPa, Young's modulus 225 GPa, Poisson's ratio 0.27.", "Held at the hybrid's lattice and not its own, and with its atoms relaxed, r²SCAN gives a bulk modulus of 163 GPa and a shear modulus of 87.6 GPa."]}, "run_times": {"this_calculation": ["r²SCAN relaxation in a fixed cell for the elastic constants, 3 runs (3 atoms, 7×7×7 k-mesh): from 4 s (1 step) to 8 s (3 steps) on 4 vCPUs (AMD EPYC), summing to 20 s.", "r²SCANh relaxation in a fixed cell for the elastic constants, 2 runs (3 atoms, 5×5×5 k-mesh, 2 steps): 6 to 7 s each on 16 vCPUs (Intel Xeon).", "r²SCAN single point for the elastic constants, 4 runs (3 atoms): from 4 s (5×5×5 k-mesh) to 5 s (7×7×7 k-mesh) on 4 vCPUs (AMD EPYC), summing to 18 s.", "Together these used 6.0 vCPU-minutes."]}}